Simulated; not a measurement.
{"formula": "PtRuO4", "space_group": "I4_1md", "property": "relaxed structure and formation energy", "method": {"name": "r²SCAN", "program": "our DFT code", "known_error": "On oxides and halides in our tests, it missed measured formation enthalpies by 0.07 eV per atom and volumes by 1% on average. Its competing phases and elements may have used any of our builds. Put on one zero, their energies agreed within 0.13 meV per atom in nine of ten, but about one magnetic run in fifty ended in another state."}, "notes": ["A learned potential took the relaxation's first steps, and DFT finished it. No distortion of lower symmetry was looked for, except any that an order of spins or orbitals brings, so the crystal may be unstable against one.", "The values with spin–orbit coupling rest on a further run, with no atom moved and the spins started along c. All the others leave it out. In our tests on six compounds, our DFT code and VASP differed by 0.01 eV per atom on average in the coupling's effect on the formation energy.", "The hull is built from a list of measured and predicted phases of these elements, in the same method. Most of those were relaxed by a learned potential and then loosely by DFT, which in a few left the potential's cell as it was.", "In our tests the cohesive energies of 22 transition metals missed by 0.4 eV per atom on average, and a compound carries its elements' errors in proportion.", "A label such as O1 counts that element's sites, in the structure's order.", "The formation energy is relative to fcc Pt, hcp Ru and O₂ molecules.", "Our list of phases has no other structure of this formula, so none was compared.", "The magnetic orders were compared without spin–orbit coupling, which is strong on Ru, and can change which is lowest.", "r²SCAN can choose the wrong magnetic order, or give one to a crystal that really has none."], "caution": "Some of these results are doubtful; see the notes after them.", "structure": {"cell": {"a": 6.399, "c": 6.276}, "sites": [["Pt", "4a", 0, 0, 0], ["Ru", "4a", 0, 0, 0.4962], ["O", "8b", 0, 0.3058, 0.5008], ["O", "8b", 0, 0.3104, 0.9954]], "relaxed_in": "r²SCAN", "before_relaxation": {"source": "a calculated one from the Alexandria database", "space_group": "I4_1md", "cell": {"a": 6.469, "c": 6.346}, "sites": [["Pt", "4a", 0, 0, 0], ["Ru", "4a", 0, 0, 0.4942], ["O", "8b", 0, 0.3033, 0.501], ["O", "8b", 0, 0.3105, 0.9945]]}}, "values": {"formation_energy_eV_per_atom": -0.93, "energy_above_hull_meV_per_atom": 0, "cohesive_energy_eV_per_atom": 4.82, "band_gap_eV": 0.14, "gap_is_direct": false, "least_direct_gap_eV": 0.51, "density_g_per_cm3": 9.31, "volume_Å3_per_atom": 10.71, "magnetic_order": "antiferromagnetic", "kind_of_order_is_decided_in_this_method": true, "net_moment_μB_per_formula_unit": 0.0, "formation_energy_with_spin_orbit_eV_per_atom": -0.946, "band_gap_with_spin_orbit_eV": 0.14, "dimensions_of_bonding": 3, "is_polar": true, "nearest_neighbours_Å": {"Ru–O": 1.96, "Pt–O": 1.99}, "neighbours": {"Pt": "6 O (2 at 1.99 and 4 at 2.01 Å) [PtO₆ octahedron, angles 74 to 105°]", "Ru": "6 O (2 at 1.96 and 4 at 1.98 Å) [RuO₆ octahedron, angles 76 to 103°]", "O1": "2 Ru at 1.96 and 1.98 Å and 1 Pt at 2.01 Å", "O2": "1 Ru at 1.98 Å and 2 Pt at 1.99 and 2.01 Å"}, "shortest_distances_of_other_pairs_Å": {"Pt–Ru": 3.11, "Pt–Pt": 3.56, "Ru–Ru": 3.56}, "lowest_mixture_of_other_formulas": [{"formula": "PtO2", "space_group": "Pnnm", "share_of_atoms": 0.5, "formation_energy_eV_per_atom": -0.625, "structure_is_from": "the Materials Project"}, {"formula": "RuO2", "space_group": "P4_2/mnm", "share_of_atoms": 0.5, "formation_energy_eV_per_atom": -1.193, "structure_is_from": "the Materials Project"}], "energy_above_that_mixture_meV_per_atom": -21}, "notes_on_the_results": {"notes": ["Through its 6 O, Pt shares edges with 2 Ru, and corners with 4 Pt (Pt–O–Pt 126°) and 4 Ru. Through its 6 O, Ru shares edges with 2 Pt, and corners with 4 Pt and 4 Ru (Ru–O–Ru 130°).", "The relaxed crystal is itself among the listed phases, one from Alexandria.", "The band gap is indirect, from a point near k = (0.54, 0, 0) to a point near k = (0.2, 0, 0.38). The least direct gap lies at a point near k = (0.38, 0, 0). Here k is in the reciprocal axes of the conventional cell.", "Without a U, the gap in r²SCAN of a compound with moments on an open d shell can be several times too narrow."]}, "run_times": {"relaxation_and_ground_state": ["The learned potential PET-MAD, first guess at the structure, which DFT may not use (12 atoms): 14 s on 4 vCPUs (AMD EPYC).", "Our DFT code, r²SCAN single point, 10 runs (12 atoms): from 9 s (192 k-points, light settings) to 21 s (192 k-points, spin-polarised, light settings) on 4 vCPUs (AMD EPYC), summing to 2.4 min.", "Our DFT code, r²SCAN single point, 5 runs (spin-polarised): from 10 s (24 atoms, 96 k-points, light settings) to 26 s (24 atoms, 180 k-points) on 16 vCPUs (AMD EPYC), summing to 85 s.", "Our DFT code, r²SCAN relaxation, 7 runs: from 9 s (12 atoms, 7×7×7 k-mesh, 5 steps) to 41 s (24 atoms, 144 k-points, spin-polarised, 5 steps) on 16 vCPUs (AMD EPYC), summing to 2.9 min.", "Our DFT code, r²SCAN single point with band energies, 3 runs (12 atoms, 360 k-points, spin-polarised): from 15 s (bands at 30 k-points) to 26 s (bands at 149 k-points) on 16 vCPUs (AMD EPYC), summing to 57 s.", "Our DFT code, r²SCAN single point with band energies (12 atoms, 5×5×5 k-mesh, bands at 21 k-points, spin-polarised): 19 s on 4 vCPUs (AMD EPYC).", "Our DFT code, r²SCAN+SOC single point with band energies (12 atoms, 5×5×5 k-mesh, bands at 21 k-points): 13 s on 16 vCPUs (AMD EPYC).", "Together these used 99 vCPU-minutes."]}}